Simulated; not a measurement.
{"formula": "Am2Br5", "space_group": "P2_1/m", "property": "band gap", "method": {"name": "HSE06, without phonons or spin–orbit coupling", "program": "dft"}, "notes": ["HSE06 exaggerates a metal's splitting of the spins, and can make a half-metal of one that really has no such gap, or no moments.", "The calculation keeps the crystal's symmetry, so it could miss a gap that needs orbitals or charges to order, or atoms to pair.", "The remaining notes are on the crystal's structure and ground state.", "Nearly all the compounds of Am from which the hull is built are copies of like elements' compounds, so a missing competing phase is likelier than usual.", "A partly filled 5f shell has several states in r²SCAN, and a calculation can end in one that is up to 0.1 eV per atom above the lowest, with another gap and another ranking of the magnetic orders. In our tests, r²SCAN's volumes for metals with moments on americium ran from 4 to 15% too large. In our tests against measurement, r²SCAN bound trivalent americium too weakly, by about 0.8 eV for each Am atom, and tetravalent by 0.4. So it can make americium divalent where it really isn't.", "The ground state's moments on americium are the spins alone, without the orbital moments that spin–orbit coupling brings. In trivalent americium, the usual kind, the orbital moment cancels the spin, so americium may really have no moment.", "DFT can miss strong correlation in the 5f bands of americium, so the real states at the Fermi level may be quite different.", "Without a U, r²SCAN+rVV10 can turn an insulating oxide or halide with moments into a metal.", "r²SCAN+rVV10 can give a metal moments that are too large, or that the real one lacks, and can choose the wrong order."], "caution": "Some of these results are doubtful; see the notes after them.", "values": {"band_gap_eV": 0.0, "gap_of_one_spin_eV": 4.86}, "structure": {"cell": {"a": 7.73, "b": 4.243, "c": 13.432, "beta": 91.85}, "sites": [["Am", "2e", 0.065, 0.25, 0.348], ["Am", "2e", 0.5607, 0.25, 0.8468], ["Br", "2e", 0.1497, 0.25, 0.1285], ["Br", "2e", 0.1657, 0.25, 0.7248], ["Br", "2e", 0.4509, 0.25, 0.32], ["Br", "2e", 0.663, 0.25, 0.0672], ["Br", "2e", 0.8024, 0.25, 0.5154]], "relaxed_in": "r²SCAN+rVV10", "starting_structure": "a guess, made by putting other elements into another crystal's structure, with its cell estimated from like compounds, by learned potentials and a fit to DFT's volumes"}, "ground_state": {"method": "r²SCAN+rVV10", "program": "dft", "energy_above_hull_meV_per_atom": 0, "band_gap_eV": 0.0, "band_gap_with_spin_orbit_eV": 0.0, "magnetic_order": "ferromagnetic", "kind_of_order_is_decided_in_this_method": false}, "notes_on_the_results": {"notes": ["It is a half-metal in HSE06: the minority spin has a gap of 4.86 eV, with the Fermi level about 2.3 eV above the gap's lower edge.", "In r²SCAN+rVV10 it is a half-metal too.", "The remaining notes are on the crystal's structure and ground state.", "The crystal's strongest bonds, judged by their lengths, formed layers before its relaxation, and now form a three-dimensional network.", "The magnetic order is undecided, since the lowest states are too close to rank with confidence.", "Spin–orbit coupling takes the ground state's density of states at the Fermi level from 1.10 to 1.46 per eV per atom. So large a change may come from a sharp peak, and is then unreliable."], "on_the_method": {"known_error": "In our tests HSE06 and r²SCAN disagreed on which magnets are half-metals, as on Co₂MnSi and Co₂FeSi, and we have no test of one spin's gap against measurement."}}, "run_times": {"this_property": ["HSE06 single point with band energies, 2 runs (14 atoms, 32 k-points, bands at 8 k-points, spin-polarised): 11 to 42 min each on 32 vCPUs (Intel Xeon).", "PBEsol+U single point, 3 runs (14 atoms, 6 k-points, spin-polarised): 34 to 49 s each on 4 vCPUs (Intel Xeon), summing to 2.1 min.", "PBEsol+U search for the lowest filling of the orbitals (14 atoms, 6 k-points, spin-polarised, light settings): 2.7 min on 4 vCPUs (Intel Xeon).", "Together these used 29 vCPU-hours."]}}